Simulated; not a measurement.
{"material": "PdZn on 6H-SiC(0001)", "family": "contacts to silicon carbide", "design": {"semiconductor": "6H-SiC", "face": "(0001)", "contact": "PdZn"}, "name": "PdZn on 6H-SiC(0001)", "semiconductor": "6H-SiC", "semiconductor_face": "(0001)", "contact": "PdZn", "contact_structure": "relaxed from COD 1538775", "contact_space_group": "P4/mmm", "spin": "none, so any magnetic order is left out", "terminating_element": null, "segregated_element": null, "method": "Periodic cells of alternating semiconductor and contact, each with two interfaces and its own orientation of the contact, which takes the strain. The learned potential PET-MAD chose each cell's endings and arrangement. Our DFT code then relaxed all but the semiconductor's middle in r²SCAN (PAW, 480 eV). A barrier joins r²SCAN's Fermi level to the bulk's HSE06 band edges through the electrostatic potential in that middle, with spin–orbit coupling in the valence edge. It is the named face's, and the interface energy is the mean of that face's and the opposite one's. The interface energy is against the bulk semiconductor and the strained contact, whose strain energy is the learned potential's, at the chemical potentials given, which are in the middle of any range that is left free, and against the pure element for any added atoms. That with no reservoir has each cell at the potentials that favour it least, of those that the two crystals allow. A relaxation has settled once its forces are under 0.12 eV/Å and the next step promises under 0.03 eV, or once they are under 0.35 eV/Å and two steps have gained under 0.03 eV.", "check_against_measurements": {"summary": "This method failed its comparison with measurements on such contacts. Against 8 published barriers of cleanly laid or reacted contacts on bare 6H-SiC, it was 0.39 eV off (root mean square), and 0.18 eV too high on average. Seven more, on oxygen-covered 3C-SiC, were 0.71 eV too low. Over all 15, the difference between two contacts was 0.51 eV off, which is worse than the 0.41 eV of predicting none, and had the right sign in only 12 of 23 pairs that differ by 0.2 eV or more. Most compounds, and interface energies, are unchecked. The calculated gaps are 0.11 to 0.14 eV under the measured ones in Hara's thesis (Kyoto University). So these values are this method's, and aren't known to be a real contact's.", "properties": {}}, "notes": ["on this polar face the barrier is rough, as the potential's slope in the semiconductor's middle is followed in a straight line to the face", "every interface is clean and at 0 K; the search lets the outer 3 to 4 Å of each crystal mix, which for a reactive metal can take up most or all of the contact, as that may be only 11 Å thick", "the search is short and can miss the lowest arrangement, and the barriers have no image lowering or band bending", "the k-mesh is shifted to leave out the zone's centre, so states at a band's very edge aren't sampled; a negative barrier means that the Fermi level lies in the band, and its size is rough", "VASP supplied the band edges' small steps from the k-mesh to the true extrema, and the spin–orbit shift", "the search could add or remove outer atoms, so the element that meets the contact needn't be the one that usually ends this face"], "electron_barrier_eV": 1.42, "hole_barrier_eV": 1.49, "hse06_band_gap_eV": 2.91, "interface_energy_J_per_m2": 1.71, "interface_energy_with_no_reservoir_J_per_m2": 2.45, "values_are": "means over the cells", "cells_without_a_result": 0, "barrier_standard_error_eV": 0.16, "barrier_standard_error_is": "from the 0.27 eV by which such a contact's cells usually scatter", "chemical_potentials_against_the_elements_eV": {"Si": -0.36, "C": -0.36, "Pd": -0.6, "Zn": -0.6}, "cells": [{"contact_face": "(110)", "contact_strains_percent": [5.8, -0.7], "area_angstrom2": 57.4, "formula": "C63Pd29Si71Zn23", "electron_barrier_eV": 1.39, "hole_barrier_eV": 1.52, "interface_energy_J_per_m2": 1.61, "rough_electron_barrier_at_the_opposite_face_eV": 1.11, "k_mesh": [6, 4, 1], "largest_force_eV_per_angstrom": 0.07, "relaxation_settled": true, "thickest_mixed_layer_angstrom": 0.1, "contact_atoms": 52, "contact_atoms_over_3.6_angstrom_from_the_semiconductors": 32, "structure_from_the_learned_potential": {"lattice_angstrom": [[0.0, 5.329, 0.0], [-10.768, -2.664, 0.0], [0.72, 1.618, 38.484]], "species": ["Zn", "Pd", "Zn", "Zn", "Pd", "Pd", "Zn", "Pd", "Pd", "Pd", "Pd", "Pd", "Pd", "Si", "Si", "Si", "Si", "Si", "Si", "Si", "C", "C", "C", "C", "C", "C", "C", "Si", "Si", "Si", "Si", "Si", "Si", "Si", "C", "C", "C", "C", "C", "C", "C", "Si", "Si", "Si", "Si", "Si", "Si", "Si", "C", "C", "C", "C", "C", "C", "C", "Si", "Si", "Si", "Si", "Si", "Si", "Si", "C", "C", "C", "C", "C", "C", "C", "Si", "Si", "Si", "Si", "Si", "Si", "Si", "C", "C", "C", "C", "C", "C", "C", "Si", "Si", "Si", "Si", "Si", "Si", "Si", "C", "C", "C", "C", "C", "C", "C", "Si", "Si", "Si", "Si", "Si", "Si", "Si", "C", "C", "C", "C", "C", "C", "C", "Si", "Si", "Si", "Si", "Si", "Si", "Si", "C", "C", "C", "C", "C", "C", "C", "Si", "Si", "Si", "Si", "Si", "Si", "Si", "C", "C", "C", "C", "C", "C", "C", "Si", "Si", "Si", "Si", "Si", "Si", "Si", "Pd", "Pd", "Zn", "Zn", "Zn", "Si", "Pd", "Pd", "Pd", "Pd", "Pd", "Zn", "Pd", "Zn", "Zn", "Zn", "Zn", "Zn", "Zn", "Zn", "Pd", "Pd", "Pd", "Pd", "Zn", "Zn", "Zn", "Zn", "Pd", "Pd", "Pd", "Pd", "Zn", "Zn", "Zn", "Zn", "Pd", "Pd", "Pd", "Pd"], "cartesian_positions_angstrom": [[-8.883, 0.848, -15.879], [-9.0, -1.859, -15.875], [-3.786, -1.036, -15.814], [-6.245, 2.435, -15.762], [-3.636, 1.626, -15.819], [-0.96, 3.845, -15.75], [-0.968, 1.219, -15.664], [-5.779, 0.236, -13.796], [-7.792, 2.248, -13.728], [-9.748, -0.049, -13.753], [-4.745, 2.945, -13.682], [-2.774, -0.185, -13.695], [-10.712, 2.676, -13.579], [-4.216, 1.09, -12.316], [-6.456, 3.711, -12.304], [-7.743, 0.468, -12.291], [-9.013, -1.703, -12.232], [-2.894, 3.313, -12.203], [-1.516, 1.161, -12.205], [-0.43, 3.482, -12.212], [-4.576, 0.902, -10.451], [-6.17, 3.56, -10.421], [-7.703, 0.858, -10.419], [-9.228, -1.784, -10.364], [-0.034, 3.55, -10.368], [-3.074, 3.554, -10.345], [-1.525, 0.896, -10.339], [-6.152, 1.77, -9.833], [-4.621, -0.881, -9.804], [-9.238, 1.76, -9.785], [-10.762, -0.888, -9.729], [-7.692, -0.896, -9.728], [-3.066, 1.782, -9.719], [-1.549, 4.451, -9.717], [-6.152, 1.773, -7.923], [-4.621, -0.881, -7.903], [-9.231, 1.768, -7.89], [-7.691, -0.891, -7.858], [-10.763, -0.889, -7.853], [-3.079, 1.775, -7.849], [-1.541, 4.444, -7.846], [-4.624, 2.669, -7.251], [-7.69, 2.656, -7.249], [-6.151, 0.004, -7.247], [-10.763, 2.661, -7.227], [-3.085, -0.002, -7.226], [-9.227, 0.0, -7.226], [-1.537, 2.664, -7.218], [-9.23, 0.0, -5.34], [-6.152, 0.004, -5.354], [-7.691, 2.661, -5.354], [-3.082, -0.002, -5.341], [-4.621, 2.668, -5.356], [0.002, -0.002, -5.34], [-1.54, 2.662, -5.336], [0.001, 1.775, -4.714], [-7.689, -0.889, -4.722], [-9.228, 1.776, -4.716], [-4.619, -0.888, -4.717], [-6.154, 1.777, -4.719], [-1.539, 4.441, -4.715], [-3.082, 1.777, -4.718], [0.0, 1.776, -2.831], [-7.692, -0.888, -2.831], [-9.23, 1.776, -2.831], [-4.615, -0.888, -2.831], [-6.153, 1.776, -2.831], [-1.538, 4.441, -2.831], [-3.077, 1.776, -2.831], [-1.538, 0.888, -2.204], [-9.23, -1.776, -2.204], [0.0, 3.553, -2.204], [-6.153, 3.553, -2.204], [-7.692, 0.888, -2.204], [-3.077, 3.553, -2.204], [-4.615, 0.888, -2.204], [-1.538, 0.888, -0.317], [-9.23, -1.776, -0.317], [0.0, 3.553, -0.317], [-6.153, 3.553, -0.317], [-7.692, 0.888, -0.317], [-3.077, 3.553, -0.317], [-4.615, 0.888, -0.317], [-9.23, 0.0, 0.314], [-6.153, 0.0, 0.314], [-7.692, 2.664, 0.314], [-3.077, 0.0, 0.314], [-4.615, 2.664, 0.314], [0.0, 0.0, 0.314], [-1.538, 2.664, 0.314], [-9.23, 0.0, 2.206], [-6.153, 0.0, 2.206], [-7.692, 2.664, 2.206], [-3.077, 0.0, 2.206], [-4.615, 2.664, 2.206], [0.0, 0.0, 2.206], [-1.538, 2.664, 2.206], [-1.538, 0.888, 2.831], [-9.23, -1.776, 2.831], [0.0, 3.553, 2.831], [-6.153, 3.553, 2.831], [-7.692, 0.888, 2.831], [-3.077, 3.553, 2.831], [-4.615, 0.888, 2.831], [-1.54, 0.894, 4.718], [-9.227, -1.776, 4.72], [-0.001, 3.555, 4.714], [-6.153, 3.551, 4.725], [-7.688, 0.889, 4.723], [-3.081, 3.555, 4.721], [-4.615, 0.885, 4.724], [0.002, 1.779, 5.339], [-7.69, -0.886, 5.351], [-9.23, 1.773, 5.342], [-4.619, -0.891, 5.359], [-6.148, 1.776, 5.356], [-1.541, 4.446, 5.336], [-3.082, 1.78, 5.347], [-1.54, 4.448, 7.218], [-10.764, -0.886, 7.225], [-9.234, 1.766, 7.229], [-3.083, 1.784, 7.239], [-7.687, -0.887, 7.245], [-6.146, 1.779, 7.256], [-4.62, -0.89, 7.261], [-1.535, 2.67, 7.834], [-7.701, 2.658, 7.846], [-10.768, 2.668, 7.846], [-3.076, 0.007, 7.858], [-9.23, -0.011, 7.875], [-6.156, 0.007, 7.893], [-4.61, 2.667, 7.906], [-1.528, 2.681, 9.712], [-7.724, 2.641, 9.723], [-10.771, 2.664, 9.731], [-3.065, 0.014, 9.745], [-9.228, -0.037, 9.794], [-6.158, 0.021, 9.814], [-4.601, 2.678, 9.854], [-1.528, 4.445, 10.358], [-9.263, 1.754, 10.413], [-0.042, 1.76, 10.417], [-7.677, -0.945, 10.426], [-3.004, 1.762, 10.437], [-6.197, 1.832, 10.455], [-4.589, -0.834, 10.465], [-6.985, 3.154, 12.563], [-1.636, 1.714, 12.576], [-4.274, 2.483, 12.726], [-6.945, 0.476, 12.722], [-9.698, -1.443, 12.732], [-1.423, 4.49, 12.728], [-9.59, 1.296, 12.735], [-4.292, -0.239, 12.747], [-2.729, 3.566, 14.62], [-0.313, 0.125, 14.727], [-8.317, -0.499, 14.732], [-0.187, 2.774, 14.682], [-5.642, 1.501, 14.735], [-5.664, -1.199, 14.682], [-8.279, 2.199, 14.722], [-2.93, 0.907, 14.693], [-9.651, -1.48, 16.739], [-6.975, 0.509, 16.72], [-1.58, 4.466, 16.774], [-4.202, 2.509, 16.641], [-9.664, 1.188, 16.715], [-6.972, 3.176, 16.722], [-1.542, 1.815, 16.723], [-4.231, -0.184, 16.634], [-8.304, 2.234, 18.735], [-5.572, -1.14, 18.605], [-0.222, 2.828, 18.768], [-2.917, 0.747, 18.699], [-8.301, -0.41, 18.742], [-5.571, 1.516, 18.666], [-0.226, 0.162, 18.738], [-2.929, 3.392, 18.726], [-6.816, 0.683, 20.782], [-4.332, 2.339, 20.769], [-9.682, -1.41, 20.761], [-1.558, 4.384, 20.762], [-6.862, 3.338, 20.636], [-4.292, -0.31, 20.656], [-9.634, 1.269, 20.727], [-1.614, 1.699, 20.728]]}, "structure_relaxed_in_r2scan": {"lattice_angstrom": [[0.0, 5.329, 0.0], [-10.768, -2.664, 0.0], [0.709, 1.604, 38.448]], "species": ["Zn", "Pd", "Zn", "Zn", "Pd", "Pd", "Zn", "Pd", "Pd", "Pd", "Pd", "Pd", "Pd", "Si", "Si", "Si", "Si", "Si", "Si", "Si", "C", "C", "C", "C", "C", "C", "C", "Si", "Si", "Si", "Si", "Si", "Si", "Si", "C", "C", "C", "C", "C", "C", "C", "Si", "Si", "Si", "Si", "Si", "Si", "Si", "C", "C", "C", "C", "C", "C", "C", "Si", "Si", "Si", "Si", "Si", "Si", "Si", "C", "C", "C", "C", "C", "C", "C", "Si", "Si", "Si", "Si", "Si", "Si", "Si", "C", "C", "C", "C", "C", "C", "C", "Si", "Si", "Si", "Si", "Si", "Si", "Si", "C", "C", "C", "C", "C", "C", "C", "Si", "Si", "Si", "Si", "Si", "Si", "Si", "C", "C", "C", "C", "C", "C", "C", "Si", "Si", "Si", "Si", "Si", "Si", "Si", "C", "C", "C", "C", "C", "C", "C", "Si", "Si", "Si", "Si", "Si", "Si", "Si", "C", "C", "C", "C", "C", "C", "C", "Si", "Si", "Si", "Si", "Si", "Si", "Si", "Pd", "Pd", "Zn", "Zn", "Zn", "Si", "Pd", "Pd", "Pd", "Pd", "Pd", "Zn", "Pd", "Zn", "Zn", "Zn", "Zn", "Zn", "Zn", "Zn", "Pd", "Pd", "Pd", "Pd", "Zn", "Zn", "Zn", "Zn", "Pd", "Pd", "Pd", "Pd", "Zn", "Zn", "Zn", "Zn", "Pd", "Pd", "Pd", "Pd"], "cartesian_positions_angstrom": [[-8.851, 0.849, -15.872], [-8.97, -1.85, -15.881], [-3.733, -1.065, -15.801], [-6.258, 2.483, -15.74], [-3.621, 1.597, -15.762], [-0.926, 3.836, -15.735], [-0.942, 1.221, -15.642], [-5.762, 0.266, -13.787], [-7.827, 2.236, -13.728], [-9.763, -0.047, -13.77], [-4.776, 2.966, -13.688], [-2.734, -0.242, -13.682], [-10.683, 2.695, -13.558], [-4.176, 1.095, -12.32], [-6.472, 3.717, -12.295], [-7.723, 0.466, -12.292], [-8.98, -1.664, -12.226], [-2.953, 3.281, -12.177], [-1.543, 1.173, -12.193], [-0.466, 3.483, -12.244], [-4.571, 0.896, -10.45], [-6.172, 3.557, -10.416], [-7.704, 0.855, -10.419], [-9.232, -1.774, -10.365], [-0.052, 3.552, -10.388], [-3.077, 3.55, -10.325], [-1.528, 0.9, -10.327], [-6.15, 1.769, -9.838], [-4.625, -0.884, -9.804], [-9.245, 1.763, -9.808], [-10.766, -0.886, -9.734], [-7.693, -0.896, -9.724], [-3.072, 1.778, -9.705], [-1.553, 4.454, -9.718], [-6.152, 1.77, -7.918], [-4.622, -0.882, -7.896], [-9.236, 1.768, -7.898], [-7.693, -0.892, -7.853], [-10.764, -0.884, -7.853], [-3.081, 1.774, -7.838], [-1.542, 4.445, -7.843], [-4.628, 2.669, -7.252], [-7.692, 2.653, -7.258], [-6.152, 0.003, -7.25], [-10.763, 2.663, -7.235], [-3.087, -0.004, -7.228], [-9.229, 0.002, -7.233], [-1.538, 2.665, -7.222], [-9.23, 0.002, -5.342], [-6.152, 0.004, -5.351], [-7.692, 2.66, -5.356], [-3.081, -0.003, -5.338], [-4.622, 2.668, -5.352], [0.004, -0.001, -5.342], [-1.539, 2.663, -5.335], [0.002, 1.776, -4.716], [-7.69, -0.89, -4.724], [-9.228, 1.776, -4.718], [-4.62, -0.888, -4.718], [-6.156, 1.776, -4.721], [-1.538, 4.441, -4.716], [-3.082, 1.777, -4.719], [0.0, 1.776, -2.831], [-7.692, -0.888, -2.831], [-9.23, 1.776, -2.831], [-4.615, -0.888, -2.831], [-6.153, 1.776, -2.831], [-1.538, 4.441, -2.831], [-3.077, 1.776, -2.831], [-1.538, 0.888, -2.204], [-9.23, -1.776, -2.204], [0.0, 3.553, -2.204], [-6.153, 3.553, -2.204], [-7.692, 0.888, -2.204], [-3.077, 3.553, -2.204], [-4.615, 0.888, -2.204], [-1.538, 0.888, -0.317], [-9.23, -1.776, -0.317], [0.0, 3.553, -0.317], [-6.153, 3.553, -0.317], [-7.692, 0.888, -0.317], [-3.077, 3.553, -0.317], [-4.615, 0.888, -0.317], [-9.23, 0.0, 0.314], [-6.153, 0.0, 0.314], [-7.692, 2.664, 0.314], [-3.077, 0.0, 0.314], [-4.615, 2.664, 0.314], [0.0, 0.0, 0.314], [-1.538, 2.664, 0.314], [-9.23, 0.0, 2.206], [-6.153, 0.0, 2.206], [-7.692, 2.664, 2.206], [-3.077, 0.0, 2.206], [-4.615, 2.664, 2.206], [0.0, 0.0, 2.206], [-1.538, 2.664, 2.206], [-1.538, 0.888, 2.831], [-9.23, -1.776, 2.831], [0.0, 3.553, 2.831], [-6.153, 3.553, 2.831], [-7.692, 0.888, 2.831], [-3.077, 3.553, 2.831], [-4.615, 0.888, 2.831], [-1.54, 0.892, 4.716], [-9.228, -1.776, 4.718], [-0.002, 3.552, 4.71], [-6.153, 3.552, 4.721], [-7.688, 0.89, 4.719], [-3.081, 3.555, 4.719], [-4.614, 0.886, 4.722], [0.002, 1.778, 5.343], [-7.69, -0.884, 5.35], [-9.232, 1.771, 5.341], [-4.619, -0.89, 5.359], [-6.147, 1.777, 5.355], [-1.539, 4.444, 5.338], [-3.08, 1.78, 5.35], [-1.539, 4.445, 7.216], [-10.766, -0.888, 7.226], [-9.236, 1.765, 7.222], [-3.08, 1.782, 7.24], [-7.688, -0.884, 7.236], [-6.145, 1.78, 7.249], [-4.621, -0.887, 7.259], [-1.534, 2.671, 7.848], [-7.703, 2.661, 7.84], [-10.767, 2.664, 7.854], [-3.073, 0.003, 7.865], [-9.229, -0.011, 7.876], [-6.159, 0.01, 7.896], [-4.608, 2.669, 7.908], [-1.532, 2.68, 9.732], [-7.725, 2.647, 9.705], [-10.767, 2.657, 9.736], [-3.06, 0.004, 9.745], [-9.224, -0.033, 9.794], [-6.155, 0.024, 9.815], [-4.6, 2.681, 9.846], [-1.528, 4.446, 10.365], [-9.249, 1.76, 10.422], [-0.029, 1.756, 10.409], [-7.67, -0.946, 10.424], [-3.019, 1.75, 10.44], [-6.197, 1.84, 10.432], [-4.589, -0.836, 10.478], [-7.001, 3.134, 12.584], [-1.65, 1.718, 12.614], [-4.268, 2.537, 12.718], [-6.939, 0.464, 12.709], [-9.725, -1.497, 12.719], [-1.433, 4.519, 12.724], [-9.574, 1.252, 12.755], [-4.286, -0.174, 12.77], [-2.717, 3.596, 14.604], [-0.313, 0.102, 14.726], [-8.318, -0.514, 14.72], [-0.189, 2.755, 14.677], [-5.644, 1.517, 14.729], [-5.664, -1.18, 14.662], [-8.282, 2.178, 14.727], [-2.93, 0.936, 14.704], [-9.654, -1.498, 16.73], [-6.977, 0.513, 16.716], [-1.579, 4.463, 16.771], [-4.202, 2.526, 16.625], [-9.665, 1.176, 16.716], [-6.97, 3.183, 16.71], [-1.547, 1.815, 16.728], [-4.226, -0.17, 16.632], [-8.296, 2.224, 18.723], [-5.57, -1.128, 18.591], [-0.224, 2.814, 18.763], [-2.913, 0.751, 18.709], [-8.31, -0.43, 18.722], [-5.555, 1.532, 18.649], [-0.238, 0.153, 18.729], [-2.92, 3.398, 18.725], [-6.829, 0.676, 20.728], [-4.328, 2.338, 20.782], [-9.663, -1.437, 20.749], [-1.568, 4.374, 20.768], [-6.841, 3.33, 20.612], [-4.301, -0.307, 20.647], [-9.647, 1.249, 20.697], [-1.582, 1.704, 20.728]]}}, {"contact_face": "(110)", "contact_strains_percent": [5.2, -0.2], "area_angstrom2": 57.4, "formula": "C63Pd29Si71Zn25", "electron_barrier_eV": 1.5, "hole_barrier_eV": 1.41, "interface_energy_J_per_m2": 1.76, "rough_electron_barrier_at_the_opposite_face_eV": 0.84, "k_mesh": [4, 4, 1], "largest_force_eV_per_angstrom": 0.038, "relaxation_settled": true, "thickest_mixed_layer_angstrom": 0.2, "contact_atoms": 54, "contact_atoms_over_3.6_angstrom_from_the_semiconductors": 36, "structure_from_the_learned_potential": {"lattice_angstrom": [[-1.538, 7.993, 0.0], [-6.153, -5.329, 0.0], [-2.611, 1.748, 38.649]], "species": ["Pd", "Pd", "Zn", "Pd", "Pd", "Zn", "Zn", "Zn", "Zn", "Zn", "Pd", "Pd", "Pd", "Pd", "Pd", "Si", "Si", "Si", "Si", "Si", "Si", "Si", "C", "C", "C", "C", "C", "C", "C", "Si", "Si", "Si", "Si", "Si", "Si", "Si", "C", "C", "C", "C", "C", "C", "C", "Si", "Si", "Si", "Si", "Si", "Si", "Si", "C", "C", "C", "C", "C", "C", "C", "Si", "Si", "Si", "Si", "Si", "Si", "Si", "C", "C", "C", "C", "C", "C", "C", "Si", "Si", "Si", "Si", "Si", "Si", "Si", "C", "C", "C", "C", "C", "C", "C", "Si", "Si", "Si", "Si", "Si", "Si", "Si", "C", "C", "C", "C", "C", "C", "C", "Si", "Si", "Si", "Si", "Si", "Si", "Si", "C", "C", "C", "C", "C", "C", "C", "Si", "Si", "Si", "Si", "Si", "Si", "Si", "C", "C", "C", "C", "C", "C", "C", "Si", "Si", "Si", "Si", "Si", "Si", "Si", "C", "C", "C", "C", "C", "C", "C", "Si", "Si", "Si", "Si", "Si", "Si", "Si", "Pd", "Pd", "Zn", "Zn", "Zn", "Si", "Pd", "Pd", "Zn", "Pd", "Pd", "Zn", "Zn", "Pd", "Zn", "Pd", "Pd", "Pd", "Pd", "Pd", "Zn", "Zn", "Zn", "Zn", "Pd", "Pd", "Pd", "Pd", "Zn", "Zn", "Zn", "Zn", "Pd", "Pd", "Pd", "Pd", "Zn", "Zn", "Zn", "Zn"], "cartesian_positions_angstrom": [[-4.84, 0.558, -16.042], [-5.439, 4.541, -16.03], [-2.73, -1.144, -16.049], [-1.247, 1.185, -16.0], [-2.203, 5.193, -15.988], [-3.39, 2.887, -16.001], [-6.17, -1.719, -15.915], [-6.916, 2.128, -15.792], [-5.554, -3.656, -14.216], [-3.11, 0.871, -14.208], [-1.356, -0.88, -13.855], [-6.641, 0.081, -13.824], [-4.865, 2.692, -13.788], [-4.293, -1.333, -13.758], [-1.784, 2.93, -13.724], [-4.888, 0.781, -12.364], [-6.131, -1.813, -12.324], [-1.174, 0.963, -12.324], [-3.356, 3.806, -12.271], [-2.716, -2.045, -12.248], [-1.424, 6.57, -12.111], [-6.403, 3.303, -12.099], [-4.641, 0.87, -10.461], [-1.522, 0.899, -10.434], [-6.155, -1.784, -10.43], [-3.107, 3.548, -10.408], [-3.042, -1.777, -10.389], [-1.549, 6.217, -10.3], [-6.141, 3.563, -10.28], [-3.088, 1.769, -9.833], [-4.604, -0.901, -9.805], [-1.553, 4.426, -9.775], [-6.158, -3.543, -9.733], [-1.541, -0.869, -9.733], [-4.606, 4.451, -9.714], [-6.145, 1.767, -9.704], [-3.085, 1.769, -7.92], [-4.615, -0.892, -7.906], [-1.543, 4.43, -7.887], [-6.16, -3.547, -7.861], [-1.539, -0.875, -7.86], [-4.61, 4.446, -7.848], [-6.144, 1.767, -7.841], [-3.084, 0.003, -7.244], [-1.552, 2.658, -7.241], [-6.153, -0.014, -7.236], [-4.616, -2.66, -7.23], [-4.606, 2.662, -7.228], [-3.072, 5.334, -7.227], [-6.151, -5.326, -7.221], [-4.617, -2.662, -5.344], [-6.154, -0.007, -5.348], [-3.082, 0.002, -5.352], [-4.611, 2.663, -5.343], [0.001, 0.001, -5.339], [-1.546, 2.662, -5.35], [-3.074, 5.331, -5.343], [-6.156, -3.551, -4.717], [-1.539, 4.438, -4.716], [-4.616, -0.888, -4.715], [-6.152, 1.774, -4.718], [-1.54, -0.886, -4.717], [-3.078, 1.775, -4.714], [-4.614, 4.441, -4.718], [-6.153, -3.553, -2.831], [-1.538, 4.441, -2.831], [-4.615, -0.888, -2.831], [-6.153, 1.776, -2.831], [-1.538, -0.888, -2.831], [-3.077, 1.776, -2.831], [-4.615, 4.441, -2.831], [-1.538, 0.888, -2.204], [-3.077, 3.553, -2.204], [-6.153, -1.776, -2.204], [-1.538, 6.217, -2.204], [-3.077, -1.776, -2.204], [-4.615, 0.888, -2.204], [-6.153, 3.553, -2.204], [-1.538, 0.888, -0.317], [-3.077, 3.553, -0.317], [-6.153, -1.776, -0.317], [-1.538, 6.217, -0.317], [-3.077, -1.776, -0.317], [-4.615, 0.888, -0.317], [-6.153, 3.553, -0.317], [-4.615, -2.664, 0.314], [-6.153, 0.0, 0.314], [-3.077, 0.0, 0.314], [-4.615, 2.664, 0.314], [0.0, 0.0, 0.314], [-1.538, 2.664, 0.314], [-3.077, 5.329, 0.314], [-4.615, -2.664, 2.206], [-6.153, 0.0, 2.206], [-3.077, 0.0, 2.206], [-4.615, 2.664, 2.206], [0.0, 0.0, 2.206], [-1.538, 2.664, 2.206], [-3.077, 5.329, 2.206], [-1.538, 0.888, 2.831], [-3.077, 3.553, 2.831], [-6.153, -1.776, 2.831], [-1.538, 6.217, 2.831], [-3.077, -1.776, 2.831], [-4.615, 0.888, 2.831], [-6.153, 3.553, 2.831], [-1.541, 0.89, 4.722], [-3.079, 3.553, 4.72], [-6.154, -1.777, 4.718], [-1.535, 6.217, 4.719], [-3.075, -1.779, 4.718], [-4.612, 0.89, 4.721], [-6.157, 3.556, 4.721], [-6.158, -3.55, 5.354], [-1.54, 4.438, 5.346], [-4.613, -0.891, 5.34], [-6.151, 1.78, 5.346], [-1.537, -0.889, 5.343], [-3.077, 1.782, 5.356], [-4.617, 4.438, 5.352], [-4.61, -0.894, 7.224], [-1.536, -0.889, 7.227], [-6.151, 1.783, 7.233], [-1.54, 4.438, 7.234], [-4.618, 4.437, 7.244], [-6.162, -3.547, 7.248], [-3.079, 1.784, 7.254], [-6.148, 0.0, 7.833], [-3.074, -0.0, 7.851], [-3.077, 5.328, 7.86], [-7.692, 2.665, 7.862], [-4.618, -2.667, 7.874], [-4.622, 2.666, 7.894], [-1.543, 2.673, 7.897], [-6.135, -0.002, 9.707], [-3.074, -0.005, 9.737], [-3.074, 5.335, 9.749], [-1.544, 7.993, 9.751], [-4.623, -2.673, 9.772], [-4.635, 2.665, 9.818], [-1.555, 2.686, 9.826], [-4.61, -0.879, 10.378], [-1.541, -0.885, 10.385], [-6.201, 1.735, 10.421], [-1.521, 4.509, 10.422], [-3.099, 1.749, 10.444], [-4.61, 4.465, 10.443], [-6.16, -3.564, 10.445], [-7.137, 0.333, 12.596], [-3.384, 1.007, 12.733], [-2.218, 3.316, 12.78], [-4.92, -1.378, 12.766], [-5.656, 2.631, 12.778], [-1.446, -0.711, 12.771], [-4.366, 4.93, 12.783], [-6.315, -3.758, 12.807], [-5.281, 0.622, 14.674], [-3.056, -1.008, 14.706], [-7.499, 2.23, 14.722], [-2.579, 5.236, 14.75], [-4.536, -3.362, 14.729], [-6.613, -1.668, 14.762], [-1.838, 1.357, 14.812], [-3.982, 2.945, 14.803], [-4.343, 4.961, 16.718], [-3.583, 0.939, 16.734], [-6.23, -3.71, 16.715], [-6.994, 0.301, 16.737], [-1.434, -0.709, 16.762], [-2.21, 3.296, 16.737], [-4.879, -1.367, 16.704], [-5.697, 2.615, 16.726], [-3.942, 2.954, 18.706], [-3.171, -1.046, 18.703], [-7.406, 2.292, 18.721], [-6.626, -1.712, 18.694], [-2.596, 5.281, 18.685], [-1.823, 1.296, 18.695], [-4.515, -3.377, 18.715], [-5.284, 0.628, 18.729], [-3.524, 0.968, 20.684], [-4.29, 4.945, 20.677], [-7.064, 0.285, 20.663], [-6.269, -3.712, 20.679], [-2.17, 3.287, 20.708], [-1.486, -0.708, 20.707], [-5.66, 2.626, 20.699], [-4.882, -1.373, 20.644]]}, "structure_relaxed_in_r2scan": {"lattice_angstrom": [[-1.538, 7.993, 0.0], [-6.153, -5.329, 0.0], [-2.608, 1.745, 38.601]], "species": ["Pd", "Pd", "Zn", "Pd", "Pd", "Zn", "Zn", "Zn", "Zn", "Zn", "Pd", "Pd", "Pd", "Pd", "Pd", "Si", "Si", "Si", "Si", "Si", "Si", "Si", "C", "C", "C", "C", "C", "C", "C", "Si", "Si", "Si", "Si", "Si", "Si", "Si", "C", "C", "C", "C", "C", "C", "C", "Si", "Si", "Si", "Si", "Si", "Si", "Si", "C", "C", "C", "C", "C", "C", "C", "Si", "Si", "Si", "Si", "Si", "Si", "Si", "C", "C", "C", "C", "C", "C", "C", "Si", "Si", "Si", "Si", "Si", "Si", "Si", "C", "C", "C", "C", "C", "C", "C", "Si", "Si", "Si", "Si", "Si", "Si", "Si", "C", "C", "C", "C", "C", "C", "C", "Si", "Si", "Si", "Si", "Si", "Si", "Si", "C", "C", "C", "C", "C", "C", "C", "Si", "Si", "Si", "Si", "Si", "Si", "Si", "C", "C", "C", "C", "C", "C", "C", "Si", "Si", "Si", "Si", "Si", "Si", "Si", "C", "C", "C", "C", "C", "C", "C", "Si", "Si", "Si", "Si", "Si", "Si", "Si", "Pd", "Pd", "Zn", "Zn", "Zn", "Si", "Pd", "Pd", "Zn", "Pd", "Pd", "Zn", "Zn", "Pd", "Zn", "Pd", "Pd", "Pd", "Pd", "Pd", "Zn", "Zn", "Zn", "Zn", "Pd", "Pd", "Pd", "Pd", "Zn", "Zn", "Zn", "Zn", "Pd", "Pd", "Pd", "Pd", "Zn", "Zn", "Zn", "Zn"], "cartesian_positions_angstrom": [[-4.888, 0.538, -16.01], [-5.426, 4.524, -16.01], [-2.759, -1.161, -16.025], [-1.252, 1.15, -15.969], [-2.239, 5.187, -15.97], [-3.373, 2.871, -15.999], [-6.211, -1.744, -15.917], [-6.943, 2.101, -15.779], [-5.541, -3.681, -14.215], [-3.165, 0.85, -14.224], [-1.405, -0.865, -13.819], [-6.719, -0.001, -13.798], [-4.83, 2.718, -13.812], [-4.34, -1.326, -13.78], [-1.792, 2.842, -13.72], [-5.014, 0.838, -12.367], [-6.141, -1.842, -12.313], [-1.111, 0.957, -12.295], [-3.326, 3.824, -12.282], [-2.782, -2.048, -12.252], [-1.437, 6.559, -12.107], [-6.36, 3.275, -12.104], [-4.65, 0.881, -10.471], [-1.513, 0.896, -10.421], [-6.156, -1.782, -10.423], [-3.104, 3.557, -10.414], [-3.051, -1.772, -10.387], [-1.554, 6.228, -10.291], [-6.137, 3.561, -10.281], [-3.086, 1.774, -9.849], [-4.608, -0.889, -9.811], [-1.554, 4.431, -9.775], [-6.152, -3.542, -9.728], [-1.545, -0.871, -9.727], [-4.602, 4.454, -9.717], [-6.149, 1.771, -9.697], [-3.083, 1.768, -7.924], [-4.616, -0.889, -7.904], [-1.541, 4.431, -7.882], [-6.157, -3.548, -7.856], [-1.542, -0.875, -7.852], [-4.609, 4.446, -7.846], [-6.143, 1.767, -7.834], [-3.086, 0.006, -7.246], [-1.551, 2.658, -7.245], [-6.152, -0.015, -7.236], [-4.614, -2.658, -7.234], [-4.603, 2.66, -7.234], [-3.072, 5.333, -7.23], [-6.152, -5.327, -7.223], [-4.616, -2.662, -5.345], [-6.154, -0.008, -5.345], [-3.082, 0.001, -5.35], [-4.61, 2.664, -5.344], [0.002, 0.001, -5.338], [-1.545, 2.662, -5.35], [-3.074, 5.33, -5.342], [-6.155, -3.551, -4.717], [-1.54, 4.438, -4.716], [-4.616, -0.889, -4.715], [-6.151, 1.773, -4.717], [-1.54, -0.887, -4.717], [-3.078, 1.775, -4.714], [-4.614, 4.441, -4.717], [-6.153, -3.553, -2.831], [-1.538, 4.441, -2.831], [-4.615, -0.888, -2.831], [-6.153, 1.776, -2.831], [-1.538, -0.888, -2.831], [-3.077, 1.776, -2.831], [-4.615, 4.441, -2.831], [-1.538, 0.888, -2.204], [-3.077, 3.553, -2.204], [-6.153, -1.776, -2.204], [-1.538, 6.217, -2.204], [-3.077, -1.776, -2.204], [-4.615, 0.888, -2.204], [-6.153, 3.553, -2.204], [-1.538, 0.888, -0.317], [-3.077, 3.553, -0.317], [-6.153, -1.776, -0.317], [-1.538, 6.217, -0.317], [-3.077, -1.776, -0.317], [-4.615, 0.888, -0.317], [-6.153, 3.553, -0.317], [-4.615, -2.664, 0.314], [-6.153, 0.0, 0.314], [-3.077, 0.0, 0.314], [-4.615, 2.664, 0.314], [0.0, 0.0, 0.314], [-1.538, 2.664, 0.314], [-3.077, 5.329, 0.314], [-4.615, -2.664, 2.206], [-6.153, 0.0, 2.206], [-3.077, 0.0, 2.206], [-4.615, 2.664, 2.206], [0.0, 0.0, 2.206], [-1.538, 2.664, 2.206], [-3.077, 5.329, 2.206], [-1.538, 0.888, 2.831], [-3.077, 3.553, 2.831], [-6.153, -1.776, 2.831], [-1.538, 6.217, 2.831], [-3.077, -1.776, 2.831], [-4.615, 0.888, 2.831], [-6.153, 3.553, 2.831], [-1.539, 0.893, 4.718], [-3.079, 3.554, 4.717], [-6.155, -1.774, 4.715], [-1.536, 6.218, 4.715], [-3.074, -1.776, 4.713], [-4.612, 0.891, 4.717], [-6.156, 3.558, 4.718], [-6.157, -3.547, 5.351], [-1.54, 4.44, 5.345], [-4.612, -0.889, 5.338], [-6.151, 1.782, 5.342], [-1.536, -0.887, 5.339], [-3.077, 1.782, 5.352], [-4.617, 4.442, 5.349], [-4.609, -0.89, 7.216], [-1.533, -0.887, 7.218], [-6.152, 1.785, 7.225], [-1.54, 4.441, 7.23], [-4.619, 4.443, 7.239], [-6.161, -3.545, 7.243], [-3.078, 1.785, 7.246], [-6.147, 0.002, 7.83], [-3.07, -0.001, 7.844], [-3.078, 5.333, 7.861], [-7.692, 2.668, 7.863], [-4.62, -2.66, 7.871], [-4.621, 2.67, 7.884], [-1.544, 2.674, 7.894], [-6.137, -0.002, 9.702], [-3.065, -0.007, 9.73], [-3.078, 5.336, 9.747], [-1.544, 7.995, 9.749], [-4.625, -2.662, 9.772], [-4.633, 2.668, 9.801], [-1.553, 2.681, 9.823], [-4.61, -0.866, 10.361], [-1.534, -0.887, 10.382], [-6.194, 1.74, 10.399], [-1.525, 4.502, 10.412], [-3.104, 1.753, 10.432], [-4.617, 4.461, 10.44], [-6.158, -3.562, 10.45], [-7.148, 0.276, 12.612], [-3.421, 0.966, 12.703], [-2.206, 3.277, 12.734], [-4.894, -1.388, 12.754], [-5.684, 2.576, 12.732], [-1.429, -0.688, 12.769], [-4.394, 4.879, 12.783], [-6.275, -3.76, 12.826], [-5.285, 0.599, 14.675], [-3.073, -1.035, 14.668], [-7.469, 2.196, 14.7], [-2.587, 5.229, 14.731], [-4.536, -3.396, 14.741], [-6.615, -1.682, 14.728], [-1.846, 1.302, 14.784], [-3.976, 2.906, 14.744], [-4.33, 4.932, 16.687], [-3.577, 0.916, 16.718], [-6.258, -3.729, 16.689], [-6.992, 0.273, 16.716], [-1.436, -0.739, 16.726], [-2.219, 3.266, 16.693], [-4.876, -1.394, 16.682], [-5.7, 2.593, 16.698], [-3.951, 2.931, 18.676], [-3.162, -1.077, 18.675], [-7.416, 2.278, 18.691], [-6.638, -1.736, 18.666], [-2.6, 5.258, 18.645], [-1.832, 1.269, 18.678], [-4.525, -3.401, 18.673], [-5.295, 0.603, 18.694], [-3.554, 0.952, 20.653], [-4.287, 4.913, 20.643], [-7.086, 0.268, 20.646], [-6.265, -3.732, 20.662], [-2.176, 3.256, 20.678], [-1.507, -0.72, 20.678], [-5.68, 2.6, 20.678], [-4.894, -1.397, 20.596]]}}, {"contact_face": "(110)", "contact_strains_percent": [1.0, -4.9], "area_angstrom2": 65.6, "formula": "C64Pd35Si72Zn32", "electron_barrier_eV": 1.36, "hole_barrier_eV": 1.55, "interface_energy_J_per_m2": 1.76, "rough_electron_barrier_at_the_opposite_face_eV": 1.27, "k_mesh": [6, 2, 1], "largest_force_eV_per_angstrom": 0.087, "relaxation_settled": true, "thickest_mixed_layer_angstrom": 0.2, "contact_atoms": 67, "contact_atoms_over_3.6_angstrom_from_the_semiconductors": 46, "structure_from_the_learned_potential": {"lattice_angstrom": [[0.0, 5.329, 0.0], [-12.307, 0.0, 0.0], [1.399, 2.162, 36.739]], "species": ["Pd", "Zn", "Zn", "Pd", "Zn", "Zn", "Pd", "Pd", "Pd", "Zn", "Zn", "Zn", "Pd", "Pd", "Pd", "Pd", "Pd", "Zn", "Si", "Si", "Si", "Si", "Si", "Si", "Si", "C", "C", "C", "C", "C", "C", "C", "C", "Si", "Si", "Si", "Si", "Si", "Si", "Si", "Si", "C", "C", "C", "C", "C", "C", "C", "C", "Si", "Si", "Si", "Si", "Si", "Si", "Si", "Si", "C", "C", "C", "C", "C", "C", "C", "C", "Si", "Si", "Si", "Si", "Si", "Si", "Si", "Si", "C", "C", "C", "C", "C", "C", "C", "C", "Si", "Si", "Si", "Si", "Si", "Si", "Si", "Si", "C", "C", "C", "C", "C", "C", "C", "C", "Si", "Si", "Si", "Si", "Si", "Si", "Si", "Si", "C", "C", "C", "C", "C", "C", "C", "C", "Si", "Si", "Si", "Si", "Si", "Si", "Si", "Si", "C", "C", "C", "C", "C", "C", "C", "C", "Si", "Si", "Si", "Si", "Si", "Si", "Si", "Si", "C", "C", "C", "C", "C", "C", "C", "C", "Si", "Si", "Si", "Si", "Si", "Si", "Si", "Si", "Pd", "Pd", "Pd", "Si", "Pd", "Zn", "Zn", "Zn", "Zn", "Pd", "Pd", "Zn", "Pd", "Pd", "Zn", "Zn", "Pd", "Zn", "Zn", "Pd", "Zn", "Zn", "Zn", "Zn", "Zn", "Pd", "Pd", "Pd", "Pd", "Pd", "Zn", "Zn", "Zn", "Zn", "Zn", "Pd", "Pd", "Pd", "Pd", "Pd", "Zn", "Zn", "Zn", "Zn", "Zn", "Pd", "Pd", "Pd", "Pd", "Pd"], "cartesian_positions_angstrom": [[-4.854, 1.327, -13.689], [-2.413, 0.799, -13.527], [-9.831, 4.755, -13.435], [-12.283, 0.223, -13.515], [-4.828, 3.978, -13.481], [-7.304, 2.011, -13.383], [-9.851, 2.049, -13.39], [-2.367, 3.446, -13.46], [-7.306, 4.615, -13.461], [-12.211, 2.916, -13.28], [-5.802, 0.277, -11.611], [-10.949, 0.593, -11.385], [-1.232, 1.71, -11.331], [-3.326, 5.117, -11.307], [-9.041, 3.65, -11.205], [-4.43, 2.524, -11.2], [-8.15, 0.934, -11.147], [-1.295, 4.269, -9.989], [-6.384, 2.108, -9.822], [-2.942, 1.553, -9.773], [-7.371, 4.397, -9.731], [-10.887, 4.158, -9.699], [-4.876, 4.29, -9.713], [-9.622, 1.947, -9.674], [-12.054, 2.07, -9.638], [-3.063, 1.743, -7.912], [-6.177, 1.783, -7.923], [-1.519, 4.421, -7.888], [-7.685, 4.47, -7.864], [-4.617, 4.417, -7.865], [-9.262, 1.805, -7.836], [-10.76, 4.45, -7.831], [-12.3, 1.782, -7.81], [-3.039, 5.282, -7.277], [-4.619, 2.634, -7.27], [-1.536, 2.681, -7.247], [-0.021, 5.317, -7.246], [-9.231, 0.016, -7.245], [-7.702, 2.682, -7.243], [-6.151, 0.014, -7.245], [-10.781, 2.683, -7.158], [-9.228, 0.006, -5.349], [-10.772, 2.67, -5.298], [-6.15, 5.336, -5.354], [-7.692, 2.668, -5.351], [-3.078, 5.322, -5.368], [-4.615, 2.654, -5.37], [-0.002, -0.001, -5.343], [-1.549, 2.657, -5.348], [-10.771, 4.452, -4.708], [-0.01, 1.771, -4.71], [-7.691, 4.446, -4.72], [-9.228, 1.778, -4.708], [-4.611, 4.438, -4.729], [-6.153, 1.778, -4.72], [-1.54, 4.436, -4.723], [-3.078, 1.766, -4.724], [-10.768, 4.441, -2.831], [0.0, 1.776, -2.831], [-7.692, 4.441, -2.831], [-9.23, 1.776, -2.831], [-4.615, 4.441, -2.831], [-6.153, 1.776, -2.831], [-1.538, 4.441, -2.831], [-3.077, 1.776, -2.831], [0.0, 3.553, -2.204], [-1.538, 0.888, -2.204], [-9.23, 3.553, -2.204], [-10.768, 0.888, -2.204], [-6.153, 3.553, -2.204], [-7.692, 0.888, -2.204], [-3.077, 3.553, -2.204], [-4.615, 0.888, -2.204], [0.0, 3.553, -0.317], [-1.538, 0.888, -0.317], [-9.23, 3.553, -0.317], [-10.768, 0.888, -0.317], [-6.153, 3.553, -0.317], [-7.692, 0.888, -0.317], [-3.077, 3.553, -0.317], [-4.615, 0.888, -0.317], [-9.23, 0.0, 0.314], [-10.768, 2.664, 0.314], [-6.153, 5.329, 0.314], [-7.692, 2.664, 0.314], [-3.077, 5.329, 0.314], [-4.615, 2.664, 0.314], [0.0, 0.0, 0.314], [-1.538, 2.664, 0.314], [-9.23, 0.0, 2.206], [-10.768, 2.664, 2.206], [-6.153, 5.329, 2.206], [-7.692, 2.664, 2.206], [-3.077, 5.329, 2.206], [-4.615, 2.664, 2.206], [0.0, 0.0, 2.206], [-1.538, 2.664, 2.206], [0.0, 3.553, 2.831], [-1.538, 0.888, 2.831], [-9.23, 3.553, 2.831], [-10.768, 0.888, 2.831], [-6.153, 3.553, 2.831], [-7.692, 0.888, 2.831], [-3.077, 3.553, 2.831], [-4.615, 0.888, 2.831], [-0.002, 3.558, 4.715], [-1.542, 0.892, 4.719], [-9.227, 3.551, 4.72], [-10.77, 0.889, 4.714], [-6.151, 3.551, 4.726], [-7.688, 0.889, 4.722], [-3.08, 3.554, 4.724], [-4.614, 0.885, 4.726], [-10.767, 4.441, 5.339], [-0.002, 1.782, 5.337], [-7.689, 4.442, 5.348], [-9.231, 1.772, 5.341], [-4.616, 4.439, 5.361], [-6.148, 1.775, 5.354], [-1.542, 4.445, 5.342], [-3.08, 1.778, 5.356], [-0.0, 1.789, 7.219], [-10.768, 4.442, 7.226], [-3.081, 1.782, 7.252], [-1.541, 4.45, 7.226], [-7.689, 4.438, 7.241], [-9.236, 1.764, 7.228], [-6.148, 1.776, 7.252], [-4.617, 4.44, 7.265], [-12.307, 0.012, 7.834], [-1.537, 2.677, 7.856], [-7.702, 2.653, 7.842], [-9.232, 5.316, 7.869], [-10.766, 2.668, 7.853], [-3.071, 0.004, 7.882], [-4.614, 2.666, 7.906], [-6.157, 5.332, 7.887], [-12.304, 0.03, 9.714], [-1.526, 2.686, 9.743], [-7.728, 2.63, 9.722], [-10.766, 2.666, 9.746], [-3.059, 5.335, 9.782], [-9.239, 5.284, 9.783], [-6.167, 5.339, 9.805], [-4.611, 2.675, 9.84], [-12.304, 1.793, 10.373], [-1.484, 4.449, 10.41], [-7.691, 4.377, 10.412], [-10.82, 4.434, 10.418], [-6.198, 1.812, 10.44], [-3.028, 1.779, 10.449], [-9.264, 1.737, 10.42], [-4.602, 4.481, 10.467], [-7.18, 3.02, 12.534], [-12.068, 4.442, 12.595], [-9.72, 1.111, 12.717], [-12.162, 1.779, 12.763], [-2.379, 1.518, 12.761], [-2.326, 4.178, 12.816], [-4.773, 2.23, 12.801], [-7.234, 0.339, 12.785], [-9.657, 3.698, 12.806], [-4.77, 4.859, 12.822], [-10.938, 2.526, 14.854], [-8.414, 1.993, 14.815], [-8.397, 4.631, 14.899], [-5.995, 1.212, 14.933], [-6.023, 3.856, 14.878], [-1.076, 3.064, 14.846], [-0.969, 0.407, 14.848], [-10.836, 5.19, 14.847], [-3.52, 0.6, 14.922], [-3.581, 3.264, 14.96], [-2.269, 4.533, 16.927], [0.214, 1.449, 16.964], [-7.216, 0.208, 17.03], [-4.77, 2.254, 17.041], [-9.643, 3.553, 16.959], [-2.267, 1.854, 16.973], [0.218, 4.12, 16.939], [-7.221, 2.867, 17.018], [-4.784, 4.914, 17.001], [-9.628, 0.906, 16.952], [-1.01, 3.006, 19.027], [-10.859, 5.132, 19.038], [-5.976, 3.896, 19.119], [-3.507, 0.774, 19.036], [-8.446, 1.807, 19.122], [-1.011, 0.333, 19.024], [-10.862, 2.467, 19.06], [-6.006, 1.216, 19.11], [-3.487, 3.452, 19.056], [-8.431, 4.484, 19.116], [0.204, 1.364, 21.162], [-9.649, 3.38, 21.196], [-4.731, 2.376, 21.126], [-2.212, 4.61, 21.113], [-7.208, 0.156, 21.289], [0.233, 4.057, 21.125], [-9.678, 0.691, 21.21], [-4.722, 5.071, 21.147], [-2.235, 1.898, 21.083], [-7.207, 2.826, 21.171]]}, "structure_relaxed_in_r2scan": {"lattice_angstrom": [[0.0, 5.329, 0.0], [-12.307, 0.0, 0.0], [1.383, 2.188, 36.726]], "species": ["Pd", "Zn", "Zn", "Pd", "Zn", "Zn", "Pd", "Pd", "Pd", "Zn", "Zn", "Zn", "Pd", "Pd", "Pd", "Pd", "Pd", "Zn", "Si", "Si", "Si", "Si", "Si", "Si", "Si", "C", "C", "C", "C", "C", "C", "C", "C", "Si", "Si", "Si", "Si", "Si", "Si", "Si", "Si", "C", "C", "C", "C", "C", "C", "C", "C", "Si", "Si", "Si", "Si", "Si", "Si", "Si", "Si", "C", "C", "C", "C", "C", "C", "C", "C", "Si", "Si", "Si", "Si", "Si", "Si", "Si", "Si", "C", "C", "C", "C", "C", "C", "C", "C", "Si", "Si", "Si", "Si", "Si", "Si", "Si", "Si", "C", "C", "C", "C", "C", "C", "C", "C", "Si", "Si", "Si", "Si", "Si", "Si", "Si", "Si", "C", "C", "C", "C", "C", "C", "C", "C", "Si", "Si", "Si", "Si", "Si", "Si", "Si", "Si", "C", "C", "C", "C", "C", "C", "C", "C", "Si", "Si", "Si", "Si", "Si", "Si", "Si", "Si", "C", "C", "C", "C", "C", "C", "C", "C", "Si", "Si", "Si", "Si", "Si", "Si", "Si", "Si", "Pd", "Pd", "Pd", "Si", "Pd", "Zn", "Zn", "Zn", "Zn", "Pd", "Pd", "Zn", "Pd", "Pd", "Zn", "Zn", "Pd", "Zn", "Zn", "Pd", "Zn", "Zn", "Zn", "Zn", "Zn", "Pd", "Pd", "Pd", "Pd", "Pd", "Zn", "Zn", "Zn", "Zn", "Zn", "Pd", "Pd", "Pd", "Pd", "Pd", "Zn", "Zn", "Zn", "Zn", "Zn", "Pd", "Pd", "Pd", "Pd", "Pd"], "cartesian_positions_angstrom": [[-4.872, 1.319, -13.669], [-2.418, 0.786, -13.541], [-9.85, 4.737, -13.417], [-12.287, 0.213, -13.511], [-4.848, 3.968, -13.478], [-7.306, 2.035, -13.366], [-9.856, 2.022, -13.356], [-2.38, 3.435, -13.458], [-7.319, 4.635, -13.452], [-12.218, 2.9, -13.296], [-5.81, 0.265, -11.591], [-10.997, 0.57, -11.354], [-1.249, 1.711, -11.344], [-3.329, 5.113, -11.32], [-8.975, 3.639, -11.201], [-4.424, 2.499, -11.196], [-8.152, 0.927, -11.135], [-1.312, 4.269, -9.988], [-6.378, 2.124, -9.804], [-2.93, 1.556, -9.758], [-7.346, 4.428, -9.715], [-10.87, 4.133, -9.7], [-4.858, 4.272, -9.711], [-9.637, 1.955, -9.686], [-12.082, 2.083, -9.639], [-3.061, 1.739, -7.907], [-6.181, 1.789, -7.917], [-1.514, 4.418, -7.884], [-7.679, 4.48, -7.858], [-4.616, 4.418, -7.864], [-9.264, 1.812, -7.847], [-10.754, 4.445, -7.838], [-12.294, 1.782, -7.81], [-3.037, 5.283, -7.277], [-4.617, 2.638, -7.267], [-1.532, 2.676, -7.247], [-0.013, 5.317, -7.251], [-9.232, 0.023, -7.253], [-7.704, 2.689, -7.241], [-6.148, 0.018, -7.237], [-10.779, 2.684, -7.152], [-9.227, 0.011, -5.35], [-10.77, 2.671, -5.295], [-6.147, 5.34, -5.347], [-7.693, 2.673, -5.348], [-3.076, 5.32, -5.365], [-4.614, 2.654, -5.366], [0.002, -0.001, -5.344], [-1.545, 2.656, -5.346], [-10.769, 4.454, -4.71], [-0.008, 1.77, -4.712], [-7.691, 4.451, -4.722], [-9.227, 1.78, -4.709], [-4.609, 4.439, -4.729], [-6.151, 1.781, -4.72], [-1.538, 4.436, -4.725], [-3.077, 1.765, -4.726], [-10.768, 4.441, -2.831], [0.0, 1.776, -2.831], [-7.692, 4.441, -2.831], [-9.23, 1.776, -2.831], [-4.615, 4.441, -2.831], [-6.153, 1.776, -2.831], [-1.538, 4.441, -2.831], [-3.077, 1.776, -2.831], [0.0, 3.553, -2.204], [-1.538, 0.888, -2.204], [-9.23, 3.553, -2.204], [-10.768, 0.888, -2.204], [-6.153, 3.553, -2.204], [-7.692, 0.888, -2.204], [-3.077, 3.553, -2.204], [-4.615, 0.888, -2.204], [0.0, 3.553, -0.317], [-1.538, 0.888, -0.317], [-9.23, 3.553, -0.317], [-10.768, 0.888, -0.317], [-6.153, 3.553, -0.317], [-7.692, 0.888, -0.317], [-3.077, 3.553, -0.317], [-4.615, 0.888, -0.317], [-9.23, 0.0, 0.314], [-10.768, 2.664, 0.314], [-6.153, 5.329, 0.314], [-7.692, 2.664, 0.314], [-3.077, 5.329, 0.314], [-4.615, 2.664, 0.314], [0.0, 0.0, 0.314], [-1.538, 2.664, 0.314], [-9.23, 0.0, 2.206], [-10.768, 2.664, 2.206], [-6.153, 5.329, 2.206], [-7.692, 2.664, 2.206], [-3.077, 5.329, 2.206], [-4.615, 2.664, 2.206], [0.0, 0.0, 2.206], [-1.538, 2.664, 2.206], [0.0, 3.553, 2.831], [-1.538, 0.888, 2.831], [-9.23, 3.553, 2.831], [-10.768, 0.888, 2.831], [-6.153, 3.553, 2.831], [-7.692, 0.888, 2.831], [-3.077, 3.553, 2.831], [-4.615, 0.888, 2.831], [0.001, 3.555, 4.714], [-1.54, 0.89, 4.719], [-9.228, 3.55, 4.719], [-10.768, 0.886, 4.713], [-6.151, 3.55, 4.723], [-7.688, 0.888, 4.72], [-3.078, 3.552, 4.722], [-4.613, 0.884, 4.724], [-10.766, 4.44, 5.342], [0.002, 1.78, 5.338], [-7.689, 4.441, 5.347], [-9.232, 1.769, 5.342], [-4.615, 4.437, 5.36], [-6.146, 1.774, 5.353], [-1.539, 4.442, 5.343], [-3.078, 1.777, 5.355], [0.004, 1.782, 7.219], [-10.766, 4.436, 7.228], [-3.077, 1.778, 7.249], [-1.536, 4.442, 7.226], [-7.688, 4.437, 7.235], [-9.235, 1.761, 7.227], [-6.142, 1.775, 7.247], [-4.615, 4.438, 7.262], [-12.303, 0.006, 7.843], [-1.532, 2.667, 7.861], [-7.698, 2.652, 7.837], [-9.231, 5.312, 7.873], [-10.763, 2.662, 7.864], [-3.068, -0.001, 7.881], [-4.606, 2.664, 7.908], [-6.157, 5.331, 7.885], [-12.3, 0.016, 9.724], [-1.521, 2.666, 9.749], [-7.719, 2.633, 9.709], [-10.761, 2.655, 9.758], [-3.054, 5.328, 9.776], [-9.232, 5.283, 9.789], [-6.16, 5.338, 9.8], [-4.6, 2.673, 9.841], [-12.299, 1.778, 10.377], [-1.491, 4.43, 10.392], [-7.68, 4.375, 10.406], [-10.81, 4.426, 10.426], [-6.189, 1.81, 10.412], [-3.028, 1.764, 10.464], [-9.243, 1.739, 10.43], [-4.596, 4.481, 10.475], [-7.203, 2.95, 12.594], [-12.017, 4.393, 12.662], [-9.682, 1.054, 12.744], [-12.153, 1.657, 12.763], [-2.374, 1.589, 12.81], [-2.294, 4.266, 12.767], [-4.76, 2.306, 12.729], [-7.237, 0.275, 12.754], [-9.654, 3.636, 12.797], [-4.747, 4.948, 12.833], [-10.97, 2.475, 14.835], [-8.433, 1.969, 14.833], [-8.402, 4.615, 14.889], [-5.997, 1.26, 14.884], [-6.014, 3.89, 14.857], [-1.084, 3.064, 14.82], [-0.986, 0.398, 14.853], [-10.848, 5.147, 14.87], [-3.522, 0.66, 14.944], [-3.569, 3.324, 14.915], [-2.283, 4.554, 16.934], [0.206, 1.416, 16.975], [-7.218, 0.238, 17.008], [-4.762, 2.289, 17.016], [-9.663, 3.533, 16.96], [-2.256, 1.895, 16.962], [0.195, 4.08, 16.94], [-7.225, 2.896, 16.992], [-4.798, 4.95, 16.978], [-9.639, 0.886, 16.947], [-1.023, 3.0, 19.037], [-10.878, 5.113, 19.037], [-5.983, 3.928, 19.102], [-3.511, 0.792, 19.014], [-8.446, 1.83, 19.109], [-1.025, 0.325, 19.026], [-10.875, 2.441, 19.065], [-6.007, 1.257, 19.082], [-3.502, 3.467, 19.045], [-8.435, 4.508, 19.09], [0.186, 1.365, 21.166], [-9.656, 3.399, 21.192], [-4.749, 2.399, 21.115], [-2.228, 4.598, 21.112], [-7.217, 0.181, 21.297], [0.222, 4.055, 21.126], [-9.686, 0.71, 21.19], [-4.729, 5.101, 21.125], [-2.261, 1.892, 21.082], [-7.216, 2.862, 21.159]]}}], "notes_on_the_results": {"notes": ["the search could add or remove atoms at the chemical potentials given, as if from a reservoir, and the interface energy includes what that gained; had the two crystals been their only source, with pure elements left over, the same cells would give 2.45 J/m², or less if those elements reacted in turn"]}, "run_times": ["structure search with the learned potential PET-MAD, 4 runs (186 to 203 atoms): 622 to 1,076 s each on 16 vCPUs (AMD EPYC).", "r²SCAN relaxation in our DFT code, 3 runs (186 to 203 atoms): 319 to 703 s each on 16 vCPUs (Intel Xeon).", "r²SCAN single point in our DFT code (186 atoms): 2,376 s on 16 vCPUs (Intel Xeon).", "r²SCAN single point in our DFT code, 2 runs (188 to 203 atoms): 234 to 437 s each on 16 vCPUs (Intel Xeon)."]}